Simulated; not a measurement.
{"material": "amorphous Zn₃₁Mg₃₀In₂₉Ga₁₀ oxide", "nominal_atomic_percent": {"Ga": 4.56, "In": 13.21, "Mg": 13.67, "O": 54.44, "Zn": 14.12}, "how_its_cells_were_made": "The learned potential PET-MAD-S 1.6 cooled 6 melts of about 101 atoms (starting temperature 3000 to 3400 K) at 67 to 200 K/ps, with its pressure corrected to DFT's, to 45% of their starting temperature, and then to 300 K in a few ps. VASP, in r²SCAN+rVV10 without spin, then relaxed each glass's atoms and volume at 0 K. Springs kept the hot anions from pairing. So fast a quench leaves more disorder than a real glass has, and the composition may really crystallise or unmix.", "cell": "Number 2 of 6. One cell's values scatter about the glass's.", "atoms_in_the_cell": {"Ga": 4, "In": 14, "Mg": 14, "O": 56, "Zn": 15}, "structure": {"method": "A learned potential's quench, last relaxed in r²SCAN+rVV10 by our DFT code.", "cubic_cell_side_angstrom": 10.763, "positions_angstrom": {"Ga": [[7.47, 9.14, 1.28], [4.63, 10.75, 4.06], [8.76, 4.38, 2.56], [3.63, 0.38, 1.01]], "In": [[10.16, 1.67, 4.63], [7.27, 8.42, 8.53], [0.03, 7.3, 8.84], [4.1, 5.23, 3.79], [1.46, 7.09, 6.06], [4.64, 8.09, 0.5], [6.88, 3.13, 4.58], [8.6, 1.32, 1.9], [2.82, 2.33, 4.31], [0.41, 3.71, 6.98], [6.65, 2.84, 8.03], [6.11, 6.03, 6.53], [9.77, 10.07, 10.44], [1.01, 2.47, 1.55]], "Mg": [[6.97, 3.53, 0.33], [0.6, 10.35, 2.51], [0.87, 5.01, 3.9], [3.9, 2.84, 9.94], [5.16, 2.79, 2.17], [7.72, 6.71, 0.27], [9.64, 2.46, 9.67], [4.38, 0.89, 7.44], [6.43, 0.66, 10.29], [9.92, 7.52, 3.03], [1.59, 4.76, 9.53], [1.52, 1.4, 9.13], [1.5, 7.92, 0.77], [9.19, 7.99, 5.94]], "O": [[7.75, 5.08, 3.96], [4.52, 2.72, 8.06], [4.1, 9.07, 3.66], [0.53, 0.75, 6.19], [3.64, 0.72, 5.53], [8.05, 1.9, 10.61], [2.96, 8.55, 6.35], [0.1, 8.48, 7.06], [0.98, 5.74, 7.69], [7.66, 9.76, 10.18], [6.74, 4.48, 9.3], [1.29, 1.3, 3.36], [8.17, 6.42, 6.77], [1.83, 3.16, 8.36], [10.48, 6.66, 4.98], [2.22, 3.83, 5.63], [10.4, 0.75, 8.97], [8.42, 9.53, 7.09], [2.76, 0.14, 8.28], [2.57, 1.71, 0.14], [6.06, 7.17, 9.87], [0.82, 8.42, 2.67], [2.42, 6.32, 4.33], [9.1, 8.3, 1.19], [10.47, 0.65, 1.06], [8.3, 4.94, 0.83], [0.61, 8.94, 9.95], [9.85, 2.86, 2.66], [0.82, 6.29, 10.53], [4.97, 10.17, 0.16], [4.28, 5.73, 7.52], [5.41, 6.63, 4.67], [5.39, 2.28, 0.25], [5.7, 8.12, 7.14], [3.24, 7.91, 9.65], [7.18, 2.87, 2.47], [3.45, 4.72, 10.14], [4.15, 1.13, 2.67], [8.1, 1.67, 5.43], [6.15, 10.27, 5.0], [6.69, 4.05, 6.4], [9.54, 0.01, 3.53], [8.3, 8.1, 4.13], [2.35, 9.84, 1.0], [6.45, 7.65, 1.68], [4.99, 4.77, 1.96], [9.32, 3.62, 8.12], [0.26, 3.52, 10.65], [8.76, 7.0, 9.32], [2.2, 3.96, 2.63], [4.78, 3.25, 4.25], [7.09, 10.65, 2.17], [3.17, 7.06, 1.58], [10.25, 5.58, 2.55], [6.33, 0.78, 8.1], [10.29, 3.79, 5.13]], "Zn": [[4.84, 8.47, 5.36], [2.12, 10.37, 6.41], [6.9, 6.91, 3.45], [8.43, 5.28, 8.44], [5.03, 5.56, 9.4], [10.31, 5.21, 0.64], [9.08, 5.32, 5.4], [7.29, 0.22, 6.47], [7.82, 9.98, 3.97], [2.45, 9.66, 9.69], [2.59, 8.01, 3.25], [3.22, 5.15, 1.22], [10.21, 10.4, 7.36], [3.9, 7.72, 7.92], [3.38, 3.99, 7.17]]}}, "density": {"method": "The volume that VASP's r²SCAN+rVV10 gave after the learned potential's quench.", "known_error": "It was 4% from the measured density (root mean square) in 45 oxide glasses and dense films.", "g_per_cm3": 5.47}, "thermal_conductivity": {"method": "Calculated by the harmonic theory of Allen and Feldman, in r²SCAN+rVV10 without spin, by our plane-wave PAW DFT code. That relaxed the cell's atoms again at its volume, to 0.003 eV/Å, and found its force constants by perturbation theory, at 500 eV and Γ. They were interpolated to 4×4×4 wavevectors, with the long-ranged forces of the Born charges. A mode's diffusivity sums its couplings to the others by the heat flux, and we gave that sum's delta function a Gaussian's standard deviation of 1.1 meV, which is four spacings of the lower half of the modes. The modes have Bose–Einstein statistics, and the structure is frozen at every temperature. Anharmonicity, the long free paths of sound waves, any electrons' heat and a film's interfaces are left out.", "known_error": "It usually reads low, and it failed its check on films. For about 55 bulk oxide glasses at room temperature, it gave a median 0.8 of the measured value, and 0.65 to 1.1 for eight in ten. About a quarter of those were measured as diffusivities, which we multiplied by our own heat capacities. For 19 oxide and nitride films the median was 0.8 too, but that range was 0.5 to 1.6, and it predicted the changes between one laboratory's films no better than assuming none. In–Zn and In–Ga–Zn oxides read 0.45 to 0.75, and no oxide of Hf or Zr could be checked. Other temperatures are nearly unchecked, and the cold values can be much lower still, as Si₃N₄'s was at 100 K.", "at_300_k_w_per_m_k": 0.835, "along_x_y_and_z_at_300_k_w_per_m_k": [0.88, 0.809, 0.815], "by_temperature_w_per_m_k": {"100 K": 0.444, "150 K": 0.599, "200 K": 0.708, "250 K": 0.783, "300 K": 0.835, "400 K": 0.896, "500 K": 0.929, "600 K": 0.949}}, "dielectric_response": {"method": "Perturbation theory in r²SCAN+rVV10 by our DFT code, on a shifted 2×2×2 mesh, with the ions' part from the harmonic modes at Γ. One soft mode can dominate that part in a cell.", "known_error": "These weren't themselves checked against measurements. In 356 oxide cells both constants were a median 2% above those of a method in VASP, whose static constant erred by about 25% against measured oxides. That one was 1.6 to 1.8 times too high for five of nine films with much La or Zr, and only 0.4 to 0.6 of the four highest measured constants, those of Nb₂O₅, SrTa₂O₆, LaLuO₃ and a bismuth borate.", "electronic_dielectric_constant": 4.02, "static_dielectric_constant": 12.9, "mean_born_charges_e": {"Ga": 2.76, "In": 3.15, "Mg": 2.04, "O": -2.05, "Zn": 2.07}}, "notes_on_the_results": {"remarks": ["1 of the 6 melts showed Bragg peaks at first, and ended amorphous only when cooled again, faster."]}, "run_times": ["r²SCAN+rVV10 relaxation, perturbation theory with a field and Allen–Feldman sums in our DFT code (103 atoms): 631 s on 16 vCPUs (AMD EPYC)."]}